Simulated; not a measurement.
{"formula": "ZrCo2Zn", "space_group": "Fm-3m", "property": "optical response and colour of a metal", "method": {"name": "r²SCAN", "program": "dft", "known_error": "In our tests on 21 metals, its reflectance near 633 nm missed the measured one by 4 percentage points in the median, but by 19 to 28 in copper, TiN and AuAl₂, and in an earlier test by 38 in VN."}, "notes": ["The spectrum is that of independent particles, without local fields or spin–orbit coupling. The free electrons' damping isn't calculated, but taken as 0.1 eV. The transitions between bands are smeared by 0.1 eV, and their lifetimes, which would smooth peaks and dips, are left out.", "A reflectance is a flat surface's at normal incidence, and the colour is that of its mirror reflection in daylight. They and ε are means over polarisations. The film is free-standing and has that mean ε, and the sunlight is AM1.5G. The sphere is far smaller than the wavelength, and a value for a range is a mean over photon energy. The dip is the lowest clear local minimum from 390 to 750 nm, and its place is only rough.", "These are the figures of the magnetic order that is given, and can change much with that order. The plasma energy and colour can be far off if the moments are false. Its magnetic order, with its orbitals, has less symmetry than the structure, and so adds to any difference between polarisations. Domains, or warmth, would average that part out.", "The lowest plasmon is taken as the first energy at which ε₁ rises through zero with an ε₂ under 2, or under 5 if that zero is sharp. The strongest peak of energy loss can lie far higher. Over 8 eV ε₁ often grazes zero, so the plasmon can be many eV wide, and another zero could have counted. Its energy hasn't been tested against measurement.", "The remaining notes are on the crystal's structure and ground state.", "r²SCAN puts the magnetic metals Cr, Fe and Co too low in energy beside many of their compounds, so one that has been made can seem unstable, most of all where that element is among its competing phases.", "r²SCAN can give a metal moments that are too large, or that the real one lacks, and can choose the wrong order."], "caution": "The crystal's structure or ground state is in some doubt; see the notes after the results.", "structure": {"cell": {"a": 6.062}, "sites": [["Zr", "4a", 0, 0, 0], ["Co", "8c", 0.25, 0.25, 0.25], ["Zn", "4b", 0.5, 0.5, 0.5]], "relaxed_in": "r²SCAN", "starting_structure": "a calculated one from the Materials Project"}, "values": {"unscreened_plasma_energy_of_free_electrons_eV": 3.32, "polarisation_of_plasmon_and_onset": "in the direction in which the crystal conducts best", "lowest_plasmon_eV": 15.37, "interband_onset_eV": null, "reflectance_percent": {"450 nm": 55, "550 nm": 50, "633 nm": 53, "650 nm": 54}, "permittivity_at_633_nm": {"ε1": 2.3, "ε2": 22}, "dip_in_reflectance": {"wavelength_nm": 550, "reflectance_percent": 50}, "interband_ε2": {"0.5 eV": 47, "0.75 eV": 39, "1 eV": 33, "1.25 eV": 35, "1.5 eV": 28, "2 eV": 21, "3 eV": 14, "5 eV": 8.1}, "colour_CIELAB": {"L*": 77, "a*": 2, "b*": -2, "C*": 3}, "sunlight_absorbed_by_an_opaque_piece_percent": 43, "daylight_through_a_10_nm_film_percent": 22, "width_of_hyperbolic_range_eV": null, "absorption_of_a_small_sphere_in_water_um2_per_um3": {"400 to 700 nm": 13, "700 to 1350 nm": 4.4}, "mean_interband_ε2_from_800_to_2500_nm": 36}, "ground_state": {"method": "r²SCAN", "program": "dft", "energy_above_hull_meV_per_atom": 34, "magnetic_order": "antiferromagnetic"}, "notes_on_the_results": {"notes": ["The free electrons' plasma energy is 3.32 eV (3.7 along a, 3.7 along b and 2.5 along c). The plasmon is given for light polarised in the direction in which the crystal conducts best. That polarisation's ε₁ first rises through zero at 0.91 eV, but with an ε₂ of 38 that is too damped to count as a plasmon. The lowest zero that is sharp, or has little loss, is the plasmon at 15.37 eV.", "For light polarised in the direction in which the crystal conducts best, the ε₂ of the transitions between bands is already over 1 at 0.3 eV, the lowest energy that is looked at, so no onset is given. A clear window, in which it stays under 1 just above the plasmon, is looked for only where the plasmon lies under 5 eV.", "At 633 nm, depending on the polarisation, the reflectance runs from 51 to 58%, a contrast of 7 points.", "The absorption of a small sphere of it in water has no strong, clear peak between 0.5 and 5 eV, but rises to 66 μm² per μm³ by 5 eV. The sphere's plasmon needs ε₁ near −3.5 and a small ε₂.", "From 3.00 eV to 3.90 eV, ε₁ is negative for one polarisation and positive for another, and that is the widest of several such stretches. But to count as hyperbolic it has to be larger in size than ε₂ in both, and no such range is 0.05 eV wide. Within that stretch it comes nearest at 3.23 eV, where ε is −2.5 + 14i along c and 2.3 + 12i along b.", "The order of its spins splits polarisations that the structure makes alike, so its contrast between polarisations and any hyperbolic range may owe something to that order, and aren't given as values.", "The remaining notes are on the crystal's structure and ground state.", "In its magnetic order, a distortion strains the crystal by up to 2.2%, which is averaged out in the structure that is given."]}, "run_times": {"this_property": ["r²SCAN single point with independent-particle optics (8 atoms, 768 k-points, 384-point k-mesh for the optics, 125 bands, k·p interpolation between the k-points, spin-polarised): 2.8 min on 4 vCPUs (AMD EPYC)."]}}